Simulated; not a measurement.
{"formula": "Li2ZrGeS4", "space_group": "P2/m", "property": "electric field gradients and quadrupole couplings", "method": {"name": "r²SCAN", "program": "dft", "known_error": "In our tests on 74 crystals, 83 quadrupole couplings of various elements lay typically 10% from the measured ones, and within 25% four times in five, though small ones can be far off."}, "notes": ["The gradients are for atoms at rest. Vzz is the tensor's principal value of largest size. A coupling is the size of eQVzz/h, for the isotope's tabulated quadrupole moment Q (Stone, IAEA, INDC(NDS)-0833, 2021). A site's number counts its element's sites in the structure's order."], "caution": "The crystal's structure or ground state is in some doubt; see the notes after the results.", "structure": {"cell": {"a": 6.373, "b": 3.736, "c": 6.581, "beta": 109.19}, "sites": [["Li", "1a", 0, 0, 0], ["Li", "1f", 0, 0.5, 0.5], ["Zr", "1e", 0.5, 0.5, 0], ["Ge", "1g", 0.5, 0, 0.5], ["S", "2m", 0.2606, 0, 0.7589], ["S", "2n", 0.2591, 0.5, 0.2415]], "relaxed_in": "r²SCAN", "starting_structure": "a calculated one from the Alexandria database"}, "values": {"sites": {"Li1": {"Vzz_1e21_V_per_m2": 0.037, "asymmetry": 0.05, "Vzz_axis": "towards a neighbouring S", "isotope": "7Li", "quadrupole_coupling_size_MHz": 0.035, "highest_NQR_line_MHz": 0.018}, "Li2": {"Vzz_1e21_V_per_m2": -0.035, "asymmetry": 0.37, "Vzz_axis": "at 79° to its shortest bond (to S)", "isotope": "7Li", "quadrupole_coupling_size_MHz": 0.034, "highest_NQR_line_MHz": 0.017}, "Zr": {"Vzz_1e21_V_per_m2": -6.28, "asymmetry": 0.13, "isotope": "91Zr", "quadrupole_coupling_size_MHz": 26.7, "highest_NQR_line_MHz": 7.99}, "Ge": {"Vzz_1e21_V_per_m2": 1.65, "asymmetry": 0.23, "isotope": "73Ge", "quadrupole_coupling_size_MHz": 7.84, "highest_NQR_line_MHz": 1.3}, "S1": {"Vzz_1e21_V_per_m2": 2.24, "asymmetry": 0.41, "isotope": "33S", "quadrupole_coupling_size_MHz": 3.76, "highest_NQR_line_MHz": 1.93}, "S2": {"Vzz_1e21_V_per_m2": -4.0, "asymmetry": 0.08, "isotope": "33S", "quadrupole_coupling_size_MHz": 6.72, "highest_NQR_line_MHz": 3.36}}}, "ground_state": {"method": "r²SCAN", "program": "dft", "energy_above_hull_meV_per_atom": 60, "magnetic_order": "none"}, "notes_on_the_results": {"notes": ["The remaining notes are on the crystal's structure and ground state.", "In r²SCAN, a gap as narrow as this crystal's is often half the real one, or less."]}, "run_times": {"this_property": ["r²SCAN single point with electric field gradients (8 atoms, 250 k-points): 19 s on 4 vCPUs (Intel Xeon)."]}}